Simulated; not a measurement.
{"formula": "NbSe3", "space_group": "P2_1/m", "property": "surface energy and work function", "of": {"face": "(1 0 -1)", "termination": "Se, with 2 Se at 0.79 Å beneath it as cut"}, "method": {"name": "r²SCAN+rVV10 on a slab", "program": "dft", "known_error": "In our r²SCAN tests, work functions were 0.2 eV too low on average and up to 0.7 (37 faces of 16 crystals), and five elements' mean surface energies within 21% of measurement; compounds' are untested."}, "notes": ["The surface stress is rough: in our test on one face of a metal, it went from 0.8 to 1.9 N/m with the mesh and the thickness.", "Layers, chains or molecules can stay where the learned potential left them, with forces under the limit, so the outer atoms' moves are unsure.", "The cut breaks no bond between nearest neighbours.", "The slab is bare and stoichiometric. A learned potential (PET-OMat) chose its cut and starting positions, from which r²SCAN+rVV10 relaxed it. A reconstruction may have been missed, and no other thickness was tried."], "structure": {"cell": {"a": 10.087, "b": 3.495, "c": 15.586, "beta": 108.17}, "sites": [["Nb", "2e", 0.0351, 0.25, 0.3825], ["Nb", "2e", 0.3338, 0.25, 0.0389], ["Nb", "2e", 0.3886, 0.25, 0.7066], ["Se", "2e", 0.1235, 0.25, 0.5671], ["Se", "2e", 0.406, 0.25, 0.2241], ["Se", "2e", 0.4619, 0.25, 0.906], ["Se", "2e", 0.5807, 0.25, 0.4124], ["Se", "2e", 0.7551, 0.25, 0.586], ["Se", "2e", 0.7784, 0.25, 0.2518], ["Se", "2e", 0.8281, 0.25, 0.0754], ["Se", "2e", 0.8394, 0.25, 0.9254], ["Se", "2e", 0.934, 0.25, 0.7368]], "relaxed_in": "r²SCAN+rVV10", "starting_structure": "a measured one from the Crystallography Open Database", "slab": {"atoms": 48, "thickness_A": 19.0, "surface_cell": {"a": 3.49, "b": 15.7, "gamma": 90.0}}}, "values": {"surface_energy_J_per_m2": 0.2, "cleavage_energy_meV_per_A2": 24.9, "work_function_eV": 4.75, "tensile_surface_stress_averaged_over_directions_N_per_m": 0.1, "outer_atoms_move_out_from_slab_middle_A": {"Se": 0.03}}, "ground_state": {"method": "r²SCAN+rVV10", "program": "dft", "energy_above_hull_meV_per_atom": 0, "magnetic_order": "none"}, "run_times": {"this_property": ["The learned potential PET-OMat, first guess at the structure, which DFT may not use (24 atoms): 11 s on 4 vCPUs (AMD EPYC).", "The learned potential PET-OMat, screening and relaxations of candidate slabs, 3 runs (at most 112 atoms): from 65 s (1 face) to 5.9 min (12 faces) on 16 vCPUs (AMD EPYC), summing to 11 min.", "r²SCAN+rVV10 relaxation in a fixed cell, 5 runs (cell with vacuum): from 76 s (24 atoms, 44 k-points, 6 steps) to 8.4 min (48 atoms, 33 k-points, 7 steps) on 16 vCPUs, summing to 15 min.", "r²SCAN+rVV10 single point, 8 runs: from 60 s (24 atoms, 448 k-points) to 2.3 min (48 atoms, 64 k-points, cell with vacuum) on 16 vCPUs (AMD EPYC), summing to 11 min.", "Together these used 9.9 vCPU-hours.", "These runs were for 5 cuts of its faces together."]}}